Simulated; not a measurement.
{"formula": "Sc5Sb3S", "space_group": "P6_3/mcm", "property": "vacancy", "of": {"defect": "Sc vacancy", "site": ["Sc", "4d", "1/3", "2/3", 0], "charge": 0}, "method": {"name": "r²SCAN supercell, relaxed in a fixed cell", "program": "dft", "known_error": "In 25 pure metals the vacancy's energy was 0.3 eV from the measured one on average and up to 1.1 eV off; no alloy or metallic compound was checked, and of magnetic compounds only two oxides, whose O vacancies were 0.3 and 0.9 eV too high."}, "notes": ["It is in an antiferromagnetic supercell of 54 atoms that repeats every 10.5 Å.", "In the compound the chemical potential of Sc is at most its element's, and wherever it is lower, the vacancy costs less by as much.", "An element's sites are numbered in the order in which the structure lists them.", "The values leave out spin–orbit coupling."], "caution": "The crystal's structure or ground state is in some doubt; see the notes after the results.", "values": {"formation_energy_with_its_atom_put_in_its_element_eV": 1.31, "the_same_with_no_atom_moved_eV": 1.39, "element_as": "hcp Sc (space group P6_3/mmc, ferromagnetic in r²SCAN, unlike the real metal; the moments lower that metal by about 40 meV per Sc atom)", "change_of_net_moment_muB": 1.4}, "structure": {"cell": {"a": 8.469, "c": 6.169}, "sites": [["Sc", "4d", "1/3", "2/3", 0], ["Sc", "6g", 0.2489, 0, 0.25], ["Sb", "6g", 0.6017, 0, 0.25], ["S", "2b", 0, 0, 0]], "relaxed_in": "r²SCAN", "starting_structure": "a calculated one from the Open Quantum Materials Database"}, "ground_state": {"method": "r²SCAN", "program": "dft", "energy_above_hull_meV_per_atom": 4, "magnetic_order": "antiferromagnetic"}, "notes_on_the_results": {"notes": ["Of the sites that DFT relaxed, the cheapest is Sc1.", "Relaxing moves the nearest atoms: 6 Sb by 0.02 Å inwards; 8 Sc by between 0.12 Å inwards and 0.01 Å outwards.", "A learned potential (PET-OMat) gave DFT its first guesses, and found no other low minimum by pushing the atoms around this vacancy. Also relaxed: Sc2, 0.59 eV higher (its largest move is Sb's 0.09 Å). That comparison is only on the relaxation's coarser k-points.", "The remaining notes are on the crystal's structure and ground state.", "DFT often gives a metal weak moments that the real one lacks, so this one's may not be real."]}, "run_times": {"this_property": ["The learned potential PET-OMat, relaxations of a supercell with a vacancy (53 atoms, 2 defect positions): 39 s on 16 vCPUs (AMD EPYC).", "r²SCAN relaxation in a fixed cell, 3 runs (3×3×3 k-mesh, spin-polarised): from 68 s (54 atoms, 3 steps) to 3.6 min (53 atoms, 5 steps) on 16 vCPUs (AMD EPYC), summing to 6.5 min.", "r²SCAN single point, 4 runs (spin-polarised): from 45 s (18 atoms, 384 k-points) to 2.5 min (53 atoms, 128 k-points) on 16 vCPUs (AMD EPYC), summing to 6.1 min.", "r²SCAN single point (18 atoms, 81 k-points, spin-polarised): 58 s on 4 vCPUs (AMD EPYC).", "Together these used 3.6 vCPU-hours.", "Its runs, timed or not, include those on the perfect crystal, but not any shared ones behind its element's energy."]}}